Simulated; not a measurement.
{"formula": "Ta3C2P", "space_group": "P6_3/mmc", "property": "relaxed structure and formation energy", "method": {"name": "r²SCAN", "program": "dft", "known_error": "On alloys and other crystals with few anions or none in our tests, it missed measured formation enthalpies by 0.05 eV per atom and volumes by 1.5% on average. Its competing phases and elements may have used any of our builds. Put on one zero, their energies agreed within 0.13 meV per atom in nine of ten, but about one magnetic run in fifty ended in another state."}, "notes": ["A learned potential took the relaxation's first steps, and DFT finished it. No distortion of lower symmetry was looked for, except any that an order of spins or orbitals brings, so the crystal may be unstable against one.", "The values with spin–orbit coupling rest on a further run, with no atom moved. All the others leave it out.", "The hull is built from a list of measured and predicted phases of these elements, in the same method. Most of those were relaxed by a learned potential and then loosely by DFT, which in a few left the potential's cell as it was.", "In our tests the cohesive energies of 22 transition metals missed by 0.4 eV per atom on average, and a compound carries its elements' errors in proportion.", "The states at the Fermi level are averaged over about 0.1 eV.", "A label such as Ta1 counts that element's sites, in the structure's order.", "The formation energy is relative to bcc Ta, graphite and black P (measured enthalpies usually start from red P or else from white P, which lies higher).", "Our list of phases has no other structure of this formula, so none was compared."], "values": {"formation_energy_eV_per_atom": -0.745, "energy_above_hull_meV_per_atom": 57, "cohesive_energy_eV_per_atom": 7.82, "band_gap_eV": 0.0, "states_at_fermi_level_per_eV_per_atom": 0.35, "unenhanced_sommerfeld_coefficient_mJ_per_K2_per_mol_of_atoms": 0.82, "density_g_per_cm3": 13.18, "volume_Å3_per_atom": 12.55, "magnetic_order": "none", "formation_energy_with_spin_orbit_eV_per_atom": -0.738, "band_gap_with_spin_orbit_eV": 0.0, "states_at_fermi_level_with_spin_orbit_per_eV_per_atom": 0.34, "dimensions_of_bonding": 3, "is_polar": false, "nearest_neighbours_Å": {"Ta–C": 2.23, "Ta–P": 2.53}, "neighbours": {"Ta1": "6 C at 2.24 Å and 12 Ta (6 at 3.12 and 6 at 3.20 Å) [TaC₆ octahedron]", "Ta2": "3 C at 2.23 Å, 3 P at 2.53 Å and 10 Ta (3 at 3.12, 6 at 3.20 and 1 at 3.46 Å) [TaC₃P₃ octahedron, angles 78 to 95°]", "C": "6 Ta (3 at 2.23 and 3 at 2.24 Å)", "P": "6 Ta at 2.53 Å"}, "lowest_mixture_of_other_formulas": [{"formula": "TaC", "space_group": "Fm-3m", "share_of_atoms": 0.667, "formation_energy_eV_per_atom": -0.688, "structure_is_from": "the Materials Project"}, {"formula": "TaP", "space_group": "I4_1md", "share_of_atoms": 0.333, "formation_energy_eV_per_atom": -1.028, "structure_is_from": "the Materials Project"}], "energy_above_that_mixture_meV_per_atom": 57}, "structure": {"cell": {"a": 3.2, "c": 16.989}, "sites": [["Ta", "2a", 0, 0, 0], ["Ta", "4f", "1/3", "2/3", 0.1482], ["C", "4f", "1/3", "2/3", 0.5747], ["P", "2b", 0, 0, 0.25]], "relaxed_in": "r²SCAN", "before_relaxation": {"source": "a calculated one from the Open Quantum Materials Database", "space_group": "P6_3/mmc", "cell": {"a": 3.204, "c": 17.133}, "sites": [["Ta", "2a", 0, 0, 0], ["Ta", "4f", "1/3", "2/3", 0.1478], ["C", "4f", "1/3", "2/3", 0.5747], ["P", "2b", 0, 0, 0.25]]}}, "notes_on_the_results": {"notes": ["Through its 6 C, Ta1 shares edges with 12 Ta, and corners with 6 Ta (Ta–C–Ta 180°). Through its 3 C and 3 P, Ta2 shares a face with 1 Ta, edges with 9 Ta, and corners with 9 Ta (Ta–C/P–Ta 137 to 180°).", "No lower state came from starting with parallel spins."]}, "run_times": {"relaxation_and_ground_state": ["The learned potential PET-MAD, first guess at the structure, which DFT may not use (12 atoms): 17 s on 4 vCPUs (AMD EPYC).", "r²SCAN single point, 5 runs (12 atoms): from 7 s (363 k-points, light settings) to 12 s (363 k-points, spin-polarised, light settings) on 4 vCPUs (AMD EPYC), summing to 54 s.", "r²SCAN relaxation (12 atoms, 432 k-points, 8 steps): 18 s on 16 vCPUs (AMD EPYC).", "r²SCAN single point with band energies (12 atoms, 432 k-points, bands at 153 k-points): 10 s on 16 vCPUs (AMD EPYC).", "r²SCAN single point with density of states (12 atoms, 162 k-points, 1,296-point k-mesh for the density of states): 15 s on 4 vCPUs (AMD EPYC).", "r²SCAN+SOC single point with density of states (12 atoms, 162 k-points, 1,296-point k-mesh for the density of states): 18 s on 16 vCPUs (AMD EPYC).", "Together these used 18 vCPU-minutes."]}}